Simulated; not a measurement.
{"formula": "MnZn", "space_group": "Pm-3m", "property": "magnetic ground state among collinear orders", "method": {"name": "r²SCAN", "program": "dft", "known_error": "On metals of V to Ni other than oxides and halides in our tests, it told rightly whether a magnet has a net moment or is an antiferromagnet in 82 of 96, made strong magnets' net moments 14% too large on average, and gave moments to 13 of 22 that have no magnetic order."}, "notes": ["The moments are spins alone, and a site's is that within a sphere whose radius is about 0.4 of its atom's shortest bond.", "r²SCAN can give a metal moments that are too large, or that the real one lacks, and can choose the wrong order.", "r²SCAN's large moments on Mn made several metals' volumes over 5% too large in our tests."], "caution": "Some of these results are doubtful; see the notes after them.", "structure": {"cell": {"a": 3.043}, "sites": [["Mn", "1a", 0, 0, 0], ["Zn", "1b", 0.5, 0.5, 0.5]], "relaxed_in": "r²SCAN", "starting_structure": "a measured one from the Crystallography Open Database"}, "values": {"magnetic_order": "antiferromagnetic", "kind_of_order_is_decided_in_this_method": true, "net_moment_μB_per_formula_unit": 0.0, "site_moments_μB": {"Mn": [3.82, -3.82]}, "list_of_orders": [{"order": "the ground state's order (spins opposed in all of the Mn–Mn pairs at 3.06 Å)", "energy_meV_per_magnetic_atom": -26}, {"order": "parallel spins", "energy_meV_per_magnetic_atom": 0}, {"order": "spins opposed in 1/3 of the Mn–Mn pairs at 3.06 Å", "energy_meV_per_magnetic_atom": 76}, {"order": "spins opposed in half of the Mn–Mn pairs at 3.06 Å", "energy_meV_per_magnetic_atom": 87}]}, "ground_state": {"method": "r²SCAN", "program": "dft", "energy_above_hull_meV_per_atom": 0}, "notes_on_the_results": {"notes": ["By their coarse meshes of k-points, the list's energies can be several meV off.", "Learned potentials relaxed some other structures of this formula and put them higher, and DFT didn't calculate them, so one may still be lower.", "Spins are opposed in all of the Mn–Mn pairs at 3.04 Å and in none at 4.30 Å. The spins form alternating (111) layers, 1.8 Å apart.", "This is the lowest state found from five collinear starts. The list's distances and energies, per Mn, are from rougher runs with fewer k-points, on the structure relaxed from parallel spins. With the two compared states relaxed and with the full k-points, this state lies 27 meV per Mn below parallel spins. The list leaves out further states, from +178 up."]}}